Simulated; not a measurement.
{"formula": "CsK2Ho(PO4)2", "space_group": "P-3m1", "property": "point defect", "of": {"defect": "Cs vacancy"}, "method": {"name": "r²SCAN supercell at one k-point, searched from several starting structures in PBEsol, corrected for its size, and set against HSE06's band edges", "program": "VASP 6.6.1, with our DFT code for the band edges and the permittivity, and pydefect 0.10.1 for the correction", "known_error": "This sort of defect wasn't checked systematically, but donors' levels deeper than 0.1 eV were 0.4 eV from measured ones on average, and anion vacancies' 0.6 eV, and localised holes were up to 0.8 eV too deep; formation energies were 0.5 eV off for Schottky and Frenkel pairs, nearly all in halides, and a like calculation of neutral oxygen vacancies was 0.8 eV off."}, "notes": ["Charges from +1 to −1 were calculated, in a supercell of 56 atoms whose images lie 9.8 Å apart. There, at one mean-value k-point, away from Γ, VASP relaxed six defect structures with PBEsol, and then, with r²SCAN, the best at each charge that the defect held. A relaxation stops, often at its first step in the second functional, once it is predicted to gain under 4 meV more in the first or 8 meV in the second, and that gain is counted. One that runs out of steps may have up to 50 meV left. The size correction (after Kumagai and Oba) uses a static permittivity of 8.0 to 8.7 by axis.", "Aligned by the mean electrostatic potential, HSE06's valence-band top lies 0.81 eV below r²SCAN's, and its conduction-band bottom 0.18 eV above r²SCAN's, whose gap is 5.81 eV with the supercell's settings. The 4f electrons of Ho are held in the core, so any band edge, level or trapping that they would bring is left out. Unless it is said below, a deep level stays put while those edges move, so its depth changes by that edge's shift.", "The remaining notes are on the crystal's structure and ground state.", "Ho is calculated as trivalent, with its 4f electrons held in the core, so their moment and levels are left out. Its PAW file is pslibrary's, regenerated with an added f projector that was set by agreement with VASP.", "The gap in r²SCAN is usually too narrow, but the 4f levels that are left out, above all Pr's and Tb's, can really lie inside a wide gap, and make the real one narrower still."], "caution": "Some of these results are doubtful; see the notes after them.", "values": {"host_band_gap_eV": 6.8, "stable_charges": [0, -1], "further_charges_may_be_stable": true, "transition_levels": [{"charges": "0/-1", "above_valence_band_eV": 1.57, "below_conduction_band_eV": 5.23, "kind": "hole localised at the defect"}], "formation_energy_with_fermi_level_at_valence_band_top_eV": {"0": 1.55, "-1": 3.12}, "formation_energy_with_fermi_level_in_mid_gap_eV": -0.28, "growth_for_these_energies": {"favours_the_defect": "most", "chemical_potentials_from_elements_at_0_K_eV": {"Cs": -3.07}, "in_equilibrium_with": ["O₂ gas at 1000 K and 1 bar", "solid K₃Ho(PO₄)₂ from the Materials Project", "solid CsPO₃ from the Materials Project", "solid HoPO₄ from the Materials Project"]}, "opposite_growth": {"chemical_potentials_from_elements_at_0_K_eV": {"Cs": -0.65}, "in_equilibrium_with": ["solid Cs₂P₃ from the Materials Project", "solid Ho₂O₃ from the Materials Project", "solid Cs₃PO₄ from the Materials Project", "solid K₃PO₄ from the Materials Project"], "adds_to_formation_energy_eV": 2.42}, "unpaired_electrons": {"0": 1, "-1": 0}, "capture_of_a_carrier": {"charge_before": 0, "captures": "electron", "zero_phonon_line_eV": 5.23, "relaxation_energy_eV": 1.41, "mean_phonon_energy_meV": 82, "huang_rhys_factor": 17.2, "classical_barrier_to_nonradiative_capture_eV": 2.59, "emission_peak_if_radiative_eV": 3.82, "emission_width_at_300_K_eV": 0.84}}, "structure": {"cell": {"a": 5.651, "c": 7.955}, "sites": [["Cs", "1a", 0, 0, 0], ["K", "2d", "1/3", "2/3", 0.254], ["Ho", "1b", 0, 0, 0.5], ["P", "2d", "1/3", "2/3", 0.7313], ["O", "2d", "1/3", "2/3", 0.9214], ["O", "6i", 0.1849, 0.8151, 0.6624]], "relaxed_in": "r²SCAN", "starting_structure": "a measured one from the Crystallography Open Database"}, "ground_state": {"method": "r²SCAN", "program": "our DFT code", "energy_above_hull_meV_per_atom": 0, "magnetic_order_without_4f_moments": "none"}, "notes_on_the_results": {"notes": ["At the level (0/−1) the hole is localised on a single O (one with 2 Cs, 1 K and 1 P neighbours). Its energy is taken from the orbital that it empties, in the distorted cell with that orbital filled, since r²SCAN would spread it out, and moves with the valence-band top from r²SCAN to HSE06. It isn't known whether the defect can turn positive, since no starting structure put a second hole into the first one's distortion.", "At a charge of −1, its 12 nearest O (at first 3.24 to 3.32 Å away) move about 0.05 Å outwards, its 6 nearest K (at first 3.84 Å away) move about 0.15 Å inwards, and its 6 nearest P (at first 3.90 Å away) move about 0.05 Å outwards. At a charge of 0 the defect has the localised hole. 71% of its orbital is on one O, with 17% on another O nearby. The first O's bond to P, of 1.51 Å, lengthens by 0.07 Å, its bond to K, of 2.60 Å, lengthens by 0.21 Å, and its 2 bonds to Cs, of 3.27 Å, lengthen by 0.20 Å. The O moves 0.22 Å relative to those neighbours.", "At a charge of 0 the defect can capture an electron from the conduction-band bottom, which frees 5.23 eV. The atoms then move, by 3.8 amu^½ Å in mass-weighted distance, and give 1.41 eV to phonons, so the emission peaks at 3.82 eV. Of that relaxation, 0.49 eV is the correction for the cell's size, mostly for the ions' polarisation beyond it. The motion and its forces are only those within the cell. By the forces that set off that motion, the phonons' mean energy is 82 meV, and so the Huang–Rhys factor is 17. That makes the band 0.80 eV wide at half its height in the cold, and 0.84 eV at 300 K. The two states' parabolas cross 2.6 eV up, which is the classical barrier to capture without light. Any error in HSE06's gap passes into these energies. Stiff modes rule the phonons' mean energy, so the Huang–Rhys factor is a lower bound. The electron is taken from its band's edge, though by this method it first traps itself in this crystal, by 0.16 eV, which would lower the zero-phonon line by as much. In our tests in GaN, this method's emission peaks were 0.15 to 0.9 eV too low.", "With the Fermi level at the valence-band top, K on Cs's site and a distant vacancy of K together cost 1.3 eV less, so there this vacancy may turn into such a pair. By this method a hole also traps itself in the perfect crystal, by 1.04 eV, so no more than the rest of its depth binds it to the defect.", "O₂ is taken as no richer than at 1000 K and 1 bar, and all else is at 0 K. With the Fermi level less than 3.68 eV below the conduction-band bottom its energy is below zero, so it would form until it had pushed the Fermi level back.", "HSE06 often makes so wide a gap too narrow, by a few tenths of an eV or, in the widest, by over 2 eV, so levels may lie further from one edge or both than is given, and one just inside the true gap may be missed. The edges' error also passes into the formation energies of charged states, and of those with a shallow or localised carrier."]}, "run_times": {"this_property": ["Our DFT code, r²SCAN single point (14 atoms, 48 k-points): 7 s on 4 vCPUs (AMD EPYC).", "Our DFT code, HSE06 single point with band energies (14 atoms, 36 k-points, bands at 1 k-point): 33 s on 16 vCPUs (AMD EPYC).", "Our DFT code, r²SCAN single point with band energies (14 atoms, 100 k-points, bands at 4 k-points): 12 s on 4 vCPUs (AMD EPYC).", "Our DFT code, r²SCAN DFPT Γ-point phonons, permittivity and Born charges with their ground state (14 atoms, 48 k-points): 2.5 min on 16 vCPUs (AMD EPYC).", "pydefect, finite-size charge corrections, 12 runs: 2 to 3 s each on 4 vCPUs (AMD EPYC), summing to 31 s.", "Its runs, timed or not, include those on the perfect crystal, and any on an element, but not those behind its hull of competing phases."]}}